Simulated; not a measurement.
{"formula": "NiNb2O6", "space_group": "Pbcn", "property": "relaxed structure and ground state", "method": {"name": "r²SCAN+D4", "program": "dft", "in_general": "The crystal is relaxed with density functional theory in a plane-wave PAW code, using r²SCAN+D4, with spin. That is r²SCAN, a meta-GGA functional, with the D4 correction for dispersion forces. DFT starts from a learned potential's guess (PET-MAD or PET-OMat) where that lies near the starting structure, and from the starting structure too where the guess goes far. A few collinear magnetic orders are tried wherever a moment survives, and the relaxation keeps the starting symmetry unless such an order lowers it. All this is at 0 K, for perfectly ordered crystals, without zero-point energy, spin–orbit coupling or a Hubbard U. D4 adds an attraction between pairs of atoms, whose strength goes by their elements, their numbers of neighbours and their estimated charges, and a term for triples. For many elements the pairs' strength can change abruptly with the number of neighbours, which put steps of up to 40 meV per atom in the energies of their measured crystals as we scaled the cells. Such steps turned up with Be, Na, Mg, K, Ca, Cr, Mn, Fe, Co, Ni, Rb, Sr, Tc, Ru, Pd, In, Sn, Cs, Ba, Eu, Re, Os, Tl and Pb, though seldom with some of them. Smaller ones, of up to about 7 meV per atom, also turned up with some of the other elements, most often Mo and W."}, "notes": ["The dispersion term of r²SCAN+D4 can change abruptly with an atom's number of neighbours. As we scaled measured crystals' cells, this put steps of up to 12 meV per atom in the energies of some with Ni. We didn't check this crystal or its elements' references for such a step. One could make its cell and energy wrong."], "caution": "Some of these results are doubtful; see the notes after them.", "structure": {"cell": {"a": 14.056, "b": 5.687, "c": 5.018}, "sites": [["Ni", "4c", 0, 0.1546, 0.25], ["Nb", "8d", 0.159, 0.3178, 0.7458], ["O", "8d", 0.0785, 0.1155, 0.9117], ["O", "8d", 0.0944, 0.3928, 0.4213], ["O", "8d", 0.2442, 0.3771, 0.0751]], "relaxed_in": "r²SCAN+D4", "starting_structure": "a measured one from the Crystallography Open Database", "before_relaxation": {"space_group": "Pbcn", "cell": {"a": 14.032, "b": 5.687, "c": 5.033}, "sites": [["Ni", "4c", 0, 0.1554, 0.25], ["Nb", "8d", 0.1591, 0.319, 0.745], ["O", "8d", 0.079, 0.117, 0.912], ["O", "8d", 0.094, 0.391, 0.425], ["O", "8d", 0.243, 0.378, 0.078]]}}, "values": {"volume_Å3_per_atom": 11.14, "density_g_per_cm3": 5.64, "formation_energy_eV_per_atom": -2.596, "band_gap_eV": 2.44, "least_direct_gap_eV": 2.46, "magnetic_order": "ferromagnetic", "net_spin_moment_μB_per_formula_unit": 2.0, "largest_atomic_spin_moment_μB": 1.65}, "measured": ["Measured at an unlisted temperature: a = 14.032 Å, b = 5.687 Å and c = 5.033 Å (Wichmann and Müller-Buschbaum, Zeitschrift für anorganische und allgemeine Chemie, 1983; COD 2002316). The relaxed volume is 0.1% smaller. In the measured cell, the relaxed fractional coordinates put every atom within 0.03 Å of its measured place."], "notes_on_the_results": {"notes": ["Relaxed NiNb₂O₆: space group Pbcn, 36 atoms in the primitive cell, 11.14 Å³ per atom, 5.64 g/cm³", "Neighbours: Ni has 6 O (2 at 2.04, 2 at 2.06 and 2 at 2.08 Å) [NiO₆ octahedron, angles 83 to 99°]. Nb has 6 O at 1.82 to 2.28 Å [NbO₆ octahedron, uneven bonds, angles 76 to 106°]. O1 has 1 Nb at 1.82 Å and 2 Ni at 2.04 and 2.06 Å. O2 has 2 Nb at 1.91 and 2.08 Å and 1 Ni at 2.08 Å. O3 has 3 Nb (1 at 1.95, 1 at 2.07 and 1 at 2.28 Å). The shortest Ni–Ni distance is 3.06 Å, Nb–Nb 3.25 Å and Ni–Nb 3.47 Å.", "Formation energy: −2.596 eV per atom, from ferromagnetic fcc Ni (space group Fm-3m), bcc Nb (space group Im-3m) and O₂ molecules.", "Magnetism: undecided, since the lowest states are too close to rank with confidence. One has opposed spins and no net moment, and the results here are for another, which is ferromagnetic, with a net moment of 2.00 μB per formula unit (μ₀M = 0.232 T). The moments within atomic spheres, whose radii are about 0.4 of each atom's shortest bond and so grow with it, are Ni 1.65, O1 0.07 μB.", "No state is clearly lower than this one, of those found from 12 collinear starts. On the structure relaxed from parallel spins, rougher runs with fewer k-points give the states these energies in meV per Ni, by the share of Ni–Ni pairs that are opposed: none at 3.06 Å, all at 4.66 Å, none at 5.02 Å and half at 7.54 Å, −0.2; none at 3.06 Å, none at 4.66 Å, none at 5.02 Å and half at 7.54 Å, 0.0; none at 3.06 Å, none at 4.66 Å, none at 5.02 Å and all at 7.54 Å, 0.0; parallel, 0; all at 3.06 Å, all at 4.66 Å, none at 5.02 Å and none at 7.54 Å, +3.7. With the full k-points, and relaxed only where that promised a gain, the best other state lies 0.2 meV per Ni lower. That is within these runs' error, and here parallel spins are shown. The gap depends on the order: in r²SCAN+D4 and on the same k-points, the other state, with opposed spins and no net moment, has a gap that is 0.09 eV wider. The list leaves out further states, from +1.9 up.", "Band gap (r²SCAN+D4): 2.44 eV, indirect, from a point near k = (0, 0.33, 0.17) to a point near k = (0, 0, 0.17). Both edges belong to the minority spin. The least direct gap within one spin is 2.46 eV, at a point near k = (0, 0, 0.16). Here k is in the reciprocal axes of the conventional cell."]}, "run_times": {"this_calculation": ["The learned potential PET-OMat, first guess at the structure, which DFT may not use (36 atoms): 10 s on 4 vCPUs (AMD EPYC).", "r²SCAN+D4 single point, 8 runs (36 atoms): from 13 s (18 k-points, light settings) to 45 s (24 k-points, spin-polarised) on 4 vCPUs (AMD EPYC), summing to 3.9 min.", "r²SCAN+D4 single point, 12 runs (spin-polarised): from 15 s (36 atoms, 18 k-points, light settings) to 93 s (36 atoms, 96 k-points) on 16 vCPUs (Intel Xeon), summing to 9.2 min.", "r²SCAN+D4 relaxation (36 atoms, 24 k-points, spin-polarised, 8 steps): 34 s on 16 vCPUs (Intel Xeon).", "r²SCAN+D4 single point with band energies, 2 runs (36 atoms, 96 k-points, spin-polarised): 57 s (bands at 38 k-points) and 87 s (bands at 41 k-points) on 16 vCPUs (Intel Xeon).", "Together these used 3.5 vCPU-hours."]}}